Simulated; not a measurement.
{"formula": "Na2PbMgO4", "space_group": "P2/m", "property": "spin–orbit splittings at the band edges", "method": {"name": "r²SCAN with spin–orbit coupling", "program": "dft", "known_error": "In our tests on 11 semiconductors with no atom heavier than tellurium, r²SCAN's split-off energies were typically 5% under the measured ones (in Carrier and Wei, arXiv:cond-mat/0403409), while its gaps are usually too narrow, and its spin splittings have had only one test against measurement (Sakano et al., arXiv:1205.3005)."}, "notes": ["The bands, and so the gap, were made self-consistent with spin–orbit coupling, with no atom moved.", "The crystal has an inversion, which with time reversal keeps every level twofold, so no band's spins are split.", "Coordinates of k are in the reciprocal axes of the conventional cell.", "The remaining notes are on the crystal's structure and ground state.", "The gap in r²SCAN is typically 20 to 30% too narrow, by our tests."], "values": {"r²SCAN_gap_without_the_coupling_eV": 1.93, "r²SCAN_gap_with_the_coupling_eV": 1.94, "valence_top_at": "zone-boundary point k = (0.5, 0.5, −0.5)", "conduction_bottom_at": "Γ", "valence_spin_splitting_meV": 0, "valence_spin_splitting_coefficient_α_eV_Å": 0, "conduction_spin_splitting_meV": 0, "conduction_spin_splitting_coefficient_α_eV_Å": 0}, "structure": {"cell": {"a": 5.468, "b": 3.243, "c": 5.713, "beta": 107.91}, "sites": [["Na", "1a", 0, 0, 0], ["Na", "1e", 0.5, 0.5, 0], ["Pb", "1f", 0, 0.5, 0.5], ["Mg", "1g", 0.5, 0, 0.5], ["O", "2m", 0.2472, 0, 0.7195], ["O", "2n", 0.2645, 0.5, 0.2939]], "relaxed_in": "r²SCAN", "starting_structure": "a calculated one from the Alexandria database"}, "ground_state": {"method": "r²SCAN", "program": "dft", "energy_above_hull_meV_per_atom": 32, "magnetic_order": "none"}, "notes_on_the_results": {"notes": ["Without the coupling, neither edge is a threefold level that lies clear of the other bands, so no split-off energy is given."]}, "run_times": {"this_property": ["r²SCAN+SOC single point with band energies (8 atoms, 96 k-points, with a search for the band edges over many further k-points): 11 s on 16 vCPUs (Intel Xeon)."]}}